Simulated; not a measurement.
{"formula": "Y2SiTe", "space_group": "R-3m", "property": "plasma frequency and Fermi velocity", "method": {"name": "r²SCAN+rVV10", "program": "The DFT code and BoltzTraP2 26.3.1", "known_error": "In our tests on 28 metals, its plasma frequencies missed the measured ones by 13% in the median and were mostly too high, most of all in the magnets Fe and FeSn, at 1.7 and 2.6 times the measured."}, "notes": ["BoltzTraP2 interpolated the bands from 512 irreducible k-points. The sums over the Fermi surface are at 300 K, without spin–orbit coupling. The plasma frequency is Drude's, unscreened. All electrons are taken to have one mean free path λ, which isn't calculated. Correlations that make electrons heavier are left out."], "structure": {"cell": {"a": 4.216, "c": 21.255}, "sites": [["Y", "6c", 0, 0, 0.2604], ["Si", "3a", 0, 0, 0], ["Te", "3b", 0, 0, 0.5]], "relaxed_in": "r²SCAN+rVV10", "starting_structure": "a calculated one from the Alexandria database"}, "values": {"plasma_frequency_eV": 1.96, "rms_fermi_velocity_1e5_m_per_s": 5.84, "resistivity_times_mean_free_path_1e-16_ohm_m2": 76.6, "lowest_plasma_frequency_eV": 1.75, "highest_plasma_frequency_eV": 2.05, "resistivity_times_mean_free_path_along_best_axis_1e-16_ohm_m2": 71.2, "resistivity_times_mean_free_path_along_worst_axis_1e-16_ohm_m2": 90.5}, "ground_state": {"method": "r²SCAN+rVV10", "program": "dft", "energy_above_hull_meV_per_atom": 17, "magnetic_order": "none"}, "notes_on_the_results": {"notes": ["The plasma frequency is 2.05 eV in the ab plane and 1.75 along c, with a root mean square of 1.96. On their own k-mesh, these sums have 0.12 states per eV and atom at the Fermi level.", "The resistivity times λ is 71.2 × 10⁻¹⁶ Ω m² in the ab plane and 90.5 along c, with a harmonic mean of 76.6."]}, "run_times": {"this_property": ["r²SCAN+rVV10 single point with band energies, 2 runs (4 atoms, 500 k-points): 6 s (bands at 213 k-points) and 9 s (bands at 98 k-points) on 4 vCPUs (AMD EPYC).", "r²SCAN+rVV10 single point with band energies, 3 runs (4 atoms, 500 k-points): from 5 s (bands at 512 k-points) to 6 s (bands at 320 k-points) on 16 vCPUs (AMD EPYC), summing to 17 s.", "BoltzTraP2, band interpolation and Boltzmann transport, 3 runs (4 atoms, 4 bands): from 4 s (512 irreducible k-points) to 5 s (213 irreducible k-points) on 4 vCPUs (AMD EPYC), summing to 14 s.", "Together these used 6.5 vCPU-minutes."]}}